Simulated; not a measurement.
{"formula": "Cs6AgAu2I3", "space_group": "C2/m", "property": "Mössbauer parameters", "of": {"nucleus": "197Au"}, "method": {"name": "r²SCAN+rVV10", "program": "dft", "known_error": "Those of linear gold(I) were 11 to 38% too small, and those of square-planar gold(III) up to 1.9 mm/s off, most of all where the measured one is near zero."}, "notes": ["Spin–orbit coupling is left out, which can move the gradients at and beside Au and I. In our tests it moved some heavy elements' by next to nothing, and Bi's in Bi₂Se₃ by over half.", "The line was fitted to shifts from −1.47 to +2.45 mm/s, so one outside that range may be further off.", "The remaining notes are on the crystal's structure and ground state.", "r²SCAN+rVV10 puts Cu's and Ag's filled d levels too high, so such a compound's gap is typically 0.6 to 1.1 eV too narrow, and can close."], "structure": {"cell": {"a": 9.116, "b": 15.791, "c": 9.185, "beta": 109.32}, "sites": [["Cs", "4i", 0.2629, 0, 0.7669], ["Cs", "8j", 0.2508, 0.3297, 0.7636], ["Ag", "2a", 0, 0, 0], ["Au", "4g", 0, 0.3325, 0], ["I", "2d", 0, 0.5, 0.5], ["I", "4h", 0, 0.1633, 0.5]], "relaxed_in": "r²SCAN+rVV10", "starting_structure": "a calculated one from the Alexandria database"}, "values": {"sites": {"Au": {"isomer_shift_mm_per_s": null, "quadrupole_splitting_mm_per_s": -0.05, "Vzz_1e21_V_per_m2": -0.48, "asymmetry": 0.03, "Vzz_axis": "at 54° to its shortest bond (to Cs)"}}}, "ground_state": {"method": "r²SCAN+rVV10", "program": "dft", "energy_above_hull_meV_per_atom": 108, "magnetic_order": "none"}, "notes_on_the_results": {"notes": ["The parameters are for atoms at rest. Velocities are for the γ ray of 77.3 keV. The splitting has the sign of eQVzz, for the ground level's tabulated quadrupole moment Q of +547 mb (Stone, IAEA, INDC(NDS)-0833, 2021).", "At Au the isomer shift comes out as +8.57 mm/s.", "By Löwdin's projections in the DFT code, Au's d orbitals hold 9.84 electrons, and dxy + dx²−y² − (dxz + dyz)/2 − dz² is 0.00, with z along the axis of Vzz. These counts move charge from anions to cations, so they compare only between sites with like neighbours, and to about 0.03 electron. A positive imbalance makes Vzz more positive, but uneven p orbitals, which aren't counted, often outweigh it.", "The isomer shift is against a source in Pt, from the density at the nucleus by a straight line that is fitted to the measured shifts of 12 sites. It misses those by nearly a fifth of their range, so the shift isn't given as a value."]}, "run_times": {"this_property": ["r²SCAN+rVV10 single point with electric field gradients (12 atoms, 4×4×4 k-mesh): 20 s on 4 vCPUs (Intel Xeon).", "r²SCAN+rVV10 single point (12 atoms, 4×4×4 k-mesh): 29 s on 16 vCPUs (Intel Xeon).", "Together these used 9.1 vCPU-minutes."]}}